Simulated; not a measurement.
{"formula": "C30H26MnN4O4S2", "space_group": "P-1", "property": "magnetic ground state among collinear orders", "method": {"name": "r²SCAN+rVV10", "program": "dft", "known_error": "On insulators without a U in our tests, it told rightly whether a magnet has a net moment or is an antiferromagnet in 124 of 135, missed measured ordered moments by 0.4 μB on average, and gave an order to 9 of 22 that really have none. Its competing phases and elements may have used any of our builds. Put on one zero, their energies agreed within 0.13 meV per atom in nine of ten, but about one magnetic run in fifty ended in another state."}, "notes": ["The moments are spins alone, and a site's is that within a sphere whose radius is about 0.4 of its atom's shortest bond.", "Without a U, the gap in r²SCAN+rVV10 of a compound with moments on an open d shell can be several times too narrow."], "caution": "Some of these results are doubtful; see the notes after them.", "structure": {"cell": {"a": 8.921, "b": 9.02, "c": 9.305, "alpha": 88.82, "beta": 82.21, "gamma": 65.54}, "sites": [["N", "2i", 0.0197, 0.8127, 0.8552], ["N", "2i", 0.4864, 0.0162, 0.7406], ["H", "2i", 0.0151, 0.2328, 0.7425], ["H", "2i", 0.1684, 0.5867, 0.2055], ["H", "2i", 0.1636, 0.7239, 0.3449], ["H", "2i", 0.1388, 0.9082, 0.6073], ["H", "2i", 0.2066, 0.0657, 0.4111], ["H", "2i", 0.204, 0.3366, 0.0522], ["H", "2i", 0.2805, 0.2805, 0.6329], ["H", "2i", 0.2754, 0.4965, 0.8567], ["H", "2i", 0.2789, 0.1348, 0.2191], ["H", "2i", 0.3493, 0.4347, 0.4356], ["H", "2i", 0.3559, 0.6587, 0.6858], ["H", "2i", 0.363, 0.0457, 0.7756], ["H", "2i", 0.4295, 0.5684, 0.2337], ["Mn", "1a", 0, 0, 0], ["C", "2i", 0.0181, 0.7259, 0.7629], ["C", "2i", 0.1203, 0.714, 0.2427], ["C", "2i", 0.2655, 0.866, 0.5533], ["C", "2i", 0.3036, 0.954, 0.4413], ["C", "2i", 0.3346, 0.7602, 0.0883], ["C", "2i", 0.3325, 0.3122, 0.0132], ["C", "2i", 0.3685, 0.853, 0.9717], ["C", "2i", 0.3722, 0.3999, 0.9048], ["C", "2i", 0.3887, 0.7254, 0.5982], ["C", "2i", 0.4078, 0.2386, 0.5801], ["C", "2i", 0.4106, 0.1017, 0.1889], ["C", "2i", 0.4479, 0.3259, 0.4685], ["C", "2i", 0.4596, 0.637, 0.1464], ["C", "2i", 0.4594, 0.1868, 0.0778], ["C", "2i", 0.4677, 0.9002, 0.3737], ["O", "2i", 0.1684, 0.8071, 0.1344], ["O", "2i", 0.2498, 0.9668, 0.9171], ["S", "2i", 0.0113, 0.6101, 0.6358]], "relaxed_in": "r²SCAN+rVV10", "starting_structure": "a measured one from the Crystallography Open Database"}, "values": {"magnetic_order": "ferromagnetic", "kind_of_order_is_decided_in_this_method": false, "net_moment_μB_per_formula_unit": 5.0, "magnetisation_T": 0.086, "site_moments_μB": {"Mn": 4.15}, "list_of_orders": [{"order": "spins opposed in none of the Mn–Mn pairs at 8.92 Å, none at 9.02 Å and all at 9.31 Å", "energy_meV_per_magnetic_atom": -0.1}, {"order": "spins opposed in all of the Mn–Mn pairs at 8.92 Å, none at 9.02 Å and all at 9.31 Å", "energy_meV_per_magnetic_atom": -0.1}, {"order": "spins opposed in all of the Mn–Mn pairs at 8.92 Å, all at 9.02 Å and none at 9.31 Å", "energy_meV_per_magnetic_atom": -0.1}, {"order": "spins opposed in all of the Mn–Mn pairs at 8.92 Å, all at 9.02 Å and all at 9.31 Å", "energy_meV_per_magnetic_atom": -0.1}, {"order": "parallel spins", "energy_meV_per_magnetic_atom": 0}]}, "ground_state": {"method": "r²SCAN+rVV10", "program": "dft", "energy_above_hull_meV_per_atom": 223}, "notes_on_the_results": {"notes": ["By their coarse meshes of k-points, the list's energies can be several meV off.", "Its volume ends 5% smaller than in the measured structure from which it began. The calculation leaves out thermal and zero-point expansion.", "The magnetic order is undecided, since the lowest states are too close to rank with confidence. One of them has opposed spins and no net moment, and the values are for another. The spins lie 8.9 Å or more apart and hardly couple, so they would be paramagnetic at all but the lowest temperatures.", "No state is clearly lower than this one, of those found from eight collinear starts. The list's distances and energies, per Mn, are from rougher runs with fewer k-points, on the structure relaxed from parallel spins. With the full k-points, and relaxed only where that promised a gain, the best other state lies 0.1 meV per Mn lower. That is so slight that parallel spins are shown by convention. The list leaves out further states, from −0.1 up.", "Other spin states of Mn were relaxed from the one that is given, of a net 5 μB per Mn, with any net moment held. They kept its symmetry, so another distortion could lower them. The state of 3 μB lies 687 meV per Mn higher, and has no gap, so it may well need such a distortion. Holding a net 1 μB per Mn in place of 5 costs 1.9 eV with no atom moved, so that wasn't relaxed."]}}